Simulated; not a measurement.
{"formula": "NaNbO(SeO3)2", "space_group": "Cmc2_1", "property": "quasiparticle band gap", "method": {"name": "G₀W₀ from r²SCAN, without phonons or spin–orbit coupling, but for the values that name the coupling", "program": "dft", "known_error": "In our tests on 47 oxides of early transition metals, G₀W₀ from r²SCAN was nearly always too wide: by 0.3 eV on average against ten band gaps, and by 1.2 against 37 edges of absorption. With Ti, V or Cr that is probably partly because our basis is incomplete."}, "notes": ["For the gap with spin–orbit coupling, each band edge is moved as the coupling moves it in r²SCAN.", "Excitons absorb light below this gap: by some tens of meV in a covalent semiconductor, by up to several tenths of an eV in an oxide, and by 1 to 4 eV where molecular ions or separate groups, such as NO₂⁻ or VO₄³⁻, hold them.", "The DFT code gives the quasiparticle levels, and our own scripts extrapolate them in plane waves and k-points and interpolate them onto a denser mesh of k-points.", "Coordinates of k are in the reciprocal axes of the conventional cell."], "values": {"band_gap_eV": 4.88, "gap_type": "direct, or nearly so", "valence_top_at": "zone-boundary point k = (1, 0, 0)", "conduction_bottom_at": "zone-boundary point k = (1, 0, 0)", "least_direct_gap_eV": 4.88, "numerical_error_eV": 0.06, "quasiparticle_weight_at_valence_top": 0.76, "quasiparticle_weight_at_conduction_bottom": 0.78, "gap_between_the_same_states_in_r²SCAN_eV": 3.18, "gap_between_the_same_states_with_bare_exchange_eV": 12.8, "band_gap_with_spin_orbit_eV": 4.87, "least_direct_gap_with_spin_orbit_eV": 4.87}, "structure": {"cell": {"a": 10.868, "b": 7.574, "c": 7.326}, "sites": [["Na", "4a", 0, 0.0304, 0], ["Nb", "4a", 0, 0.4871, 0.466], ["Se", "8b", 0.2069, 0.2259, 0.7377], ["O", "4a", 0, 0.411, 0.2301], ["O", "8b", 0.1281, 0.3268, 0.9189], ["O", "8b", 0.1293, 0.3225, 0.5526], ["O", "8b", 0.1406, 0.03, 0.7416]], "relaxed_in": "r²SCAN+rVV10", "starting_structure": "a calculated one from the Materials Project"}, "ground_state": {"method": "r²SCAN+rVV10", "program": "dft", "energy_above_hull_meV_per_atom": 0, "band_gap_eV": 3.17, "magnetic_order": "none"}, "notes_on_the_results": {"notes": ["G₀W₀ starts from r²SCAN without rVV10, whose gap on this structure is 3.18 eV.", "Other k-points, in another valley or along a flat band, lie so near an edge in energy that whether the gap is direct is too close to tell. Taken at face value, the conduction band is about as high at the zone-boundary point k = (0.5, 0.5, 0) as at the zone-boundary point k = (1, 0, 0).", "In r²SCAN+rVV10 the conduction-band bottom is at the zone-boundary point k = (0.5, 0.5, 0), where G₀W₀'s band is too near its own bottom to tell which is lower.", "On 27 k-points, with the screening and the empty bands cut off at 100 eV, G₀W₀'s gap is an unconverged 4.71 eV. Extrapolating the mesh, from 8 and 27 points, changes that by 0.00 eV. Extrapolating the basis, by runs with harder PAW files and cutoffs of up to 260 eV on a coarser mesh, and by a remainder that is fitted to higher cutoffs in small cells, changes it by +0.17 eV. An edge lies between the mesh's points, where the correction is interpolated. The numerical error is about ±0.06 eV, mostly from the basis.", "Spin–orbit coupling changes r²SCAN's gap by under 0.02 eV."]}, "run_times": {"this_property": ["G₀W₀@r²SCAN quasiparticle energies with their ground state, 4 runs (22 atoms): from 15 s (2 k-points, 781 bands, 100 eV screening cutoff) to 86 s (2 k-points, 1,547 bands, 165 eV screening cutoff) on 4 vCPUs (Intel Xeon), summing to 3.7 min.", "G₀W₀@r²SCAN quasiparticle energies with their ground state, 2 runs (22 atoms): 78 s (3×3×3 k-mesh, 781 bands, 100 eV screening cutoff) and 81 s (2 k-points, 2,966 bands, 260 eV screening cutoff) on 16 vCPUs (Intel Xeon).", "r²SCAN+rVV10 single point with band energies, 2 runs (22 atoms, 36 k-points): 18 s (bands at 8 k-points) and 20 s (bands at 1 k-point) on 4 vCPUs (Intel Xeon).", "r²SCAN single point, 2 runs (22 atoms): 23 s (36 k-points) and 51 s (128 k-points) on 4 vCPUs (AMD EPYC).", "r²SCAN single point with band energies (22 atoms, 36 k-points, bands at 53 k-points): 17 s on 16 vCPUs (AMD EPYC).", "r²SCAN single point with band energies (22 atoms, 36 k-points, bands at 20 k-points): 26 s on 4 vCPUs (AMD EPYC).", "r²SCAN+SOC single point with band energies (22 atoms, 36 k-points, with a search for the band edges over many further k-points): 41 s on 16 vCPUs (Intel Xeon).", "r²SCAN single point with band energies (22 atoms, 36 k-points, bands at 1 k-point): 22 s on 4 vCPUs (Intel Xeon).", "Together these used 83 vCPU-minutes."]}}